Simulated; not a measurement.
{"formula": "Sr2Mn2O4Se", "space_group": "Pnma", "property": "dielectric response", "method": {"name": "r²SCAN finite displacements for the vibrations and the Born charges, by forces and Berry phases, and HSE06 perturbation theory for the electronic permittivity, at 0 K, in its magnetic order", "program": "dft", "known_error": "In our tests of this method on magnetic insulators in which HSE06 gave a value, most of them with a U, the electronic permittivity was typically 5% from the measured one (12 crystals, whose mean errors reached 10%), and the static one typically 7% (15, many measured at room temperature, whose mean errors reached 21%)."}, "notes": ["The indices and the reflectance, at normal incidence, hold well below the gap and above the vibrations, and the polarisability is by Clausius and Mossotti's relation. A single permittivity is a mean over directions, and the single index and the reflectance follow from the mean electronic permittivity. The principal indices are listed lowest first, and the birefringence is their spread.", "Tensors have x along a and y in the plane of a and b, and a Born tensor is that of the atom at its site's listed position, with a row for each direction of the field. An element's sites are numbered in the structure's order.", "The listed frequencies are harmonic, at Γ and transverse, with each degenerate set given once. Stability away from Γ wasn't calculated.", "The remaining notes are on the crystal's structure and ground state.", "r²SCAN can choose the wrong magnetic order, or give one to a crystal that really has none."], "caution": "Some of these results are doubtful; see the notes after them.", "values": {"static_permittivity": 12.4, "electronic_permittivity": 4.39, "ionic_permittivity": 8.02, "refractive_index": 2.09, "principal_refractive_indices": [1.954, 2.157, 2.165], "birefringence": 0.211, "reflectance_below_the_gap": 0.125, "electronic_polarisability_Å3_per_formula_unit": 19.4, "static_permittivity_tensor": [[14.8, 0, 0], [0, 9.73, 0], [0, 0, 12.7]], "electronic_permittivity_tensor": [[4.65, 0, 0], [0, 3.82, 0], [0, 0, 4.69]], "born_charges_e": [{"site": "Sr", "mean": 2.62, "tensor": [[2.38, 0, 0.21], [0.01, 3.1, 0.29], [0.18, 0.07, 2.4]]}, {"site": "Mn1", "mean": 3.07, "tensor": [[3.91, 0, -1.39], [0, 1.87, 0], [-1.11, 0, 3.44]]}, {"site": "Mn2", "mean": 2.73, "tensor": [[3.97, 0, 0.12], [0, 1.82, 0], [0.32, 0, 2.4]]}, {"site": "O1", "mean": -2.23, "tensor": [[-2.48, 0.04, 0.49], [0.06, -2.01, 0.3], [0.39, 0.41, -2.19]]}, {"site": "O2", "mean": -2.25, "tensor": [[-2.76, 0.01, 0.43], [-0.02, -2.12, -0.25], [0.28, -0.33, -1.86]]}, {"site": "Se", "mean": -2.1, "tensor": [[-2.16, 0, 0.09], [0, -1.63, 0], [0.1, 0, -2.52]]}], "infrared_active_frequencies_cm-1": [76, 77, 95, 104, 108, 114, 116, 124, 125, 127, 129, 158, 161, 173, 176, 195, 205, 230, 254, 282, 283, 297, 356, 356, 394, 397, 397, 415, 468, 481, 500, 564, 573, 574, 578, 595, 602, 608, 646], "permittivity_that_each_adds": [0.1, 1.04, 0.78, 0.76, 0.0, 0.15, 0.88, 0.19, 0.65, 0.0, 0.14, 0.01, 0.02, 0.01, 0.0, 0.0, 0.77, 0.0, 0.0, 0.29, 0.0, 0.15, 0.0, 0.01, 0.01, 0.47, 0.02, 0.0, 1.06, 0.0, 0.0, 0.02, 0.0, 0.01, 0.0, 0.32, 0.06, 0.08, 0.0], "other_optical_frequencies_cm-1": [52, 60, 71, 71, 77, 87, 90, 90, 101, 102, 105, 108, 109, 109, 109, 119, 120, 126, 126, 134, 145, 149, 150, 156, 159, 184, 185, 196, 197, 200, 204, 211, 230, 251, 280, 284, 298, 299, 310, 330, 330, 335, 354, 367, 396, 399, 412, 452, 455, 468, 468, 470, 481, 505, 535, 539, 559, 563, 568, 575, 583, 591, 605, 637, 647, 658], "highest_polar_longitudinal_frequency_cm-1": 672}, "structure": {"cell": {"a": 9.435, "b": 10.341, "c": 6.287}, "sites": [["Sr", "8d", 0.13, 0.0495, 0.2309], ["Mn", "4c", 0.1168, 0.25, 0.7196], ["Mn", "4c", 0.3786, 0.25, 0.5359], ["O", "8d", 0.0235, 0.1286, 0.8943], ["O", "8d", 0.2304, 0.1267, 0.5733], ["Se", "4c", 0.3888, 0.25, 0.1013]], "relaxed_in": "r²SCAN", "starting_structure": "a calculated one from the Materials Project"}, "ground_state": {"method": "r²SCAN", "program": "dft", "energy_above_hull_meV_per_atom": 0, "magnetic_order": "antiferromagnetic"}, "notes_on_the_results": {"notes": ["Perturbation theory here doesn't take r²SCAN with spin, so the electronic permittivity is HSE06's, on the same structure. The field's k-mesh was a little too coarse. So HSE06's response is corrected by half of the change that PBEsol+U shows from that mesh to a converged one, since HSE06's electronic permittivity changed by about that share in our tests. Uncorrected, the mean electronic permittivity is 4.37.", "Of the 8.02 that the ions add to the mean permittivity, 1.06 comes from the vibration at 468 cm⁻¹ (kinetic energy 66% O and 34% Mn), 1.04 from that at 77 cm⁻¹ (46% Mn, 23% Sr and 22% Se) and 0.88 from that at 116 cm⁻¹ (56% Sr, 23% Mn and 12% O). The lowest vibration that adds 0.1 or more is at 76 cm⁻¹ (88% Sr), and adds 0.10. The polar vibrations' mean frequency, weighted by what each adds and taken over inverse squares, is 124 cm⁻¹.", "The lowest optical vibration's kinetic energy is 46% Sr, 31% Mn and 17% Se, and the highest one's 70% O and 30% Mn.", "The structure's symmetry forbids piezoelectricity.", "For comparison, the crystal was relaxed again and calculated wholly in PBEsol, with a U of 3.9 eV on Mn. Its volume there is 0.9% smaller. That gives a mean electronic permittivity of 5.07 and a static one of 13.8, with the lowest vibration at 52 cm⁻¹. That relaxation, and any run in PBEsol with phonons or Berry phases, count in this record's times, but not in its values.", "The remaining notes are on the crystal's structure and ground state.", "Without a U, the gap in r²SCAN of a compound with moments on an open d shell can be several times too narrow."]}, "run_times": {"this_property": ["r²SCAN finite-difference Γ-point phonons with their ground state (36 atoms, 24 k-points, spin-polarised): 71 min on 16 vCPUs (AMD EPYC).", "r²SCAN single point with Berry-phase polarisation, 31 runs (36 atoms, 45 k-points, spin-polarised): 5.0 to 12 min each on 16 vCPUs, summing to 3.6 h.", "HSE06 single point (36 atoms, 12 k-points, spin-polarised): 2.4 min on 16 vCPUs (AMD EPYC).", "HSE06 DFPT permittivity and Born charges with their ground state (36 atoms, 12 k-points, spin-polarised): 87 min on 32 vCPUs (AMD EPYC).", "PBEsol+U single point, 2 runs (36 atoms, 16 k-points, spin-polarised): 62 to 63 s each on 4 vCPUs (AMD EPYC).", "PBEsol+U single point, 2 runs (36 atoms, 60 k-points, spin-polarised): 54 to 66 s each on 16 vCPUs (AMD EPYC).", "PBEsol+U search for the lowest filling of the orbitals (36 atoms, 8 k-points, spin-polarised, light settings): 47 s on 4 vCPUs (AMD EPYC).", "PBEsol+U single point with band energies, 4 runs (36 atoms, 60 k-points, spin-polarised): from 69 s (bands at 19 k-points) to 2.5 min (bands at 55 k-points) on 16 vCPUs (AMD EPYC), summing to 7.2 min.", "PBEsol+U DFPT permittivity and Born charges with their ground state, 2 runs (36 atoms, spin-polarised): 6.9 min (12 k-points) and 14 min (24 k-points, 96-point k-mesh for the field's response in a reduced basis) on 16 vCPUs (AMD EPYC).", "PBEsol+U relaxation (36 atoms, 16 k-points, spin-polarised, 5 steps): 35 s on 16 vCPUs (AMD EPYC).", "PBEsol+U DFPT Γ-point phonons, permittivity and Born charges with their ground state (36 atoms, 24 k-points, 96-point k-mesh for the field's response in a reduced basis, spin-polarised): 1.8 h on 16 vCPUs (AMD EPYC).", "Together these used 161 vCPU-hours."]}}